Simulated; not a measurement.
{"formula": "RbPaWO6", "space_group": "Imma", "property": "relaxed structure and formation energy", "method": {"name": "r²SCAN", "program": "dft", "known_error": "On compounds of Pa to Cm in our tests, with or without rVV10, it missed over 50 measured formation enthalpies by 0.07 to 0.08 eV per atom and 147 volumes by 2.2% on average. Its competing phases and elements may have used any of our builds. Put on one zero, their energies agreed within 0.13 meV per atom in nine of ten, but about one magnetic run in fifty ended in another state."}, "notes": ["A learned potential took the relaxation's first steps, and DFT finished it. No distortion of lower symmetry was looked for, except any that an order of spins or orbitals brings, so the crystal may be unstable against one.", "The values with spin–orbit coupling rest on a further run, with no atom moved. All the others leave it out. With Pa to Cm we haven't tested the coupling's effect on the formation energy against measurement, and it can differ much between functionals and between programs.", "The hull is built from a list of measured and predicted phases of these elements, in the same method. Most of those were relaxed by a learned potential and then loosely by DFT, which in a few left the potential's cell as it was.", "In our tests the cohesive energies of 22 transition metals missed by 0.4 eV per atom on average, and a compound carries its elements' errors in proportion.", "In our tests the cohesive energies of Th to Cm missed by up to 1 eV per atom.", "A label such as O1 counts that element's sites, in the structure's order.", "The formation energy is relative to bcc Rb, tetragonal Pa, bcc W and O₂ molecules.", "Our list of phases has no other structure of this formula, so none was compared.", "Few compounds of Pa have been made, so a missing competing phase is likelier than usual.", "Protactinium has no stable isotope, so this crystal is radioactive.", "Where empty 5f levels set the gap, that in r²SCAN can be far narrower than a hybrid functional's, and we haven't tested it against measurement.", "With spin–orbit coupling a gap in r²SCAN is usually too narrow, so it needn't be nearer the real one than the gap without."], "structure": {"cell": {"a": 7.458, "b": 7.901, "c": 10.772}, "sites": [["Rb", "4e", 0, 0.25, 0.5952], ["Pa", "4a", 0, 0, 0], ["W", "4c", 0.25, 0.25, 0.25], ["O", "4e", 0, 0.25, 0.2905], ["O", "4e", 0, 0.25, 0.9228], ["O", "16j", 0.2115, 0.079, 0.128]], "relaxed_in": "r²SCAN", "before_relaxation": {"source": "a calculated one from the Alexandria database", "space_group": "Imma", "cell": {"a": 7.54, "b": 7.936, "c": 11.023}, "sites": [["Rb", "4e", 0, 0.25, 0.6265], ["Pa", "4a", 0, 0, 0], ["W", "4c", 0.25, 0.25, 0.25], ["O", "4e", 0, 0.25, 0.2957], ["O", "4e", 0, 0.25, 0.9232], ["O", "16j", 0.2051, 0.076, 0.1299]]}}, "values": {"formation_energy_eV_per_atom": -2.897, "energy_above_hull_meV_per_atom": 60, "cohesive_energy_eV_per_atom": 6.47, "band_gap_eV": 2.36, "gap_is_direct": true, "least_direct_gap_eV": 2.36, "density_g_per_cm3": 6.24, "volume_Å3_per_atom": 17.63, "magnetic_order": "none", "formation_energy_with_spin_orbit_eV_per_atom": -2.904, "band_gap_with_spin_orbit_eV": 2.1, "least_direct_gap_with_spin_orbit_eV": 2.1, "dimensions_of_bonding": 3, "is_polar": false, "nearest_neighbours_Å": {"W–O": 1.91, "Pa–O": 2.14, "Rb–O": 3.28}, "neighbours": {"Rb": "12 O at 3.28 to 3.73 Å [6 more O at 4.14 to 4.26 Å]", "Pa": "6 O (2 at 2.14 and 4 at 2.19 Å) [PaO₆ octahedron]", "W": "6 O at 1.91 Å [WO₆ octahedron]", "O1": "2 W at 1.91 Å (154° apart) and 1 Rb at 3.28 Å", "O2": "2 Pa at 2.14 Å (134° apart) and 3 Rb (1 at 3.53 and 2 at 3.73 Å)", "O3": "1 W at 1.91 Å, 1 Pa at 2.19 Å and 2 Rb at 3.39 and 3.50 Å"}, "shortest_distances_of_other_pairs_Å": {"W–W": 3.73, "Pa–W": 3.82, "Pa–Pa": 3.95}, "lowest_mixture_of_other_formulas": [{"formula": "Rb2W2O7", "space_group": "P2_1/c", "share_of_atoms": 0.611, "formation_energy_eV_per_atom": -2.39, "structure_is_from": "the Materials Project"}, {"formula": "Pa2O5", "space_group": "R-3m", "share_of_atoms": 0.389, "formation_energy_eV_per_atom": -3.848, "structure_is_from": "our own calculations"}], "energy_above_that_mixture_meV_per_atom": 60}, "notes_on_the_results": {"notes": ["Through its 6 O, Pa shares corners with 2 Pa (Pa–O–Pa 134°) and 4 W. Through its 6 O, W shares corners with 4 Pa and 2 W (W–O–W 154°). That count leaves out Rb.", "No moments survive from a start with parallel spins.", "The band gap is direct, at the zone-boundary point k = (0, 0, 1). Here k is in the reciprocal axes of the conventional cell."]}, "run_times": {"relaxation_and_ground_state": ["The learned potential PET-MAD, first guess at the structure, which DFT may not use (18 atoms): 15 s on 4 vCPUs (AMD EPYC).", "r²SCAN single point, 3 runs (18 atoms): from 9 s (3×3×3 k-mesh, spin-polarised) to 13 s (3×3×3 k-mesh) on 4 vCPUs, summing to 32 s.", "r²SCAN relaxation (18 atoms, 3×3×3 k-mesh, 8 steps): 14 s on 4 vCPUs (AMD EPYC).", "r²SCAN single point with band energies (18 atoms, 3×3×3 k-mesh, bands at 55 k-points): 9 s on 16 vCPUs (AMD EPYC).", "r²SCAN single point with band energies (18 atoms, 3×3×3 k-mesh, bands at 24 k-points): 7 s on 4 vCPUs (AMD EPYC).", "r²SCAN+SOC single point with band energies, 2 runs (18 atoms, 3×3×3 k-mesh): 12 s (with a search for the band edges over many further k-points) and 13 s (bands at 9 k-points) on 16 vCPUs.", "Together these used 14 vCPU-minutes."]}}